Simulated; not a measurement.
{"formula": "La2PtSn4", "space_group": "Amm2", "property": "relaxed structure and formation energy", "method": {"name": "r²SCAN", "program": "dft", "known_error": "On alloys and other crystals with few anions or none in our tests, it missed measured formation enthalpies by 0.05 eV per atom and volumes by 1.5% on average. Its competing phases and elements may have used any of our builds. Put on one zero, their energies agreed within 0.13 meV per atom in nine of ten, but about one magnetic run in fifty ended in another state."}, "notes": ["A learned potential took the relaxation's first steps, and DFT finished it. No distortion of lower symmetry was looked for, except any that an order of spins or orbitals brings, so the crystal may be unstable against one.", "The values with spin–orbit coupling rest on a further run, with no atom moved. All the others leave it out.", "The hull is built from a list of measured and predicted phases of these elements, in the same method. Most of those were relaxed by a learned potential and then loosely by DFT, which in a few left the potential's cell as it was.", "In our tests the cohesive energies of 22 transition metals missed by 0.4 eV per atom on average, and a compound carries its elements' errors in proportion.", "The states at the Fermi level are averaged over about 0.1 eV.", "A label such as La1 counts that element's sites, in the structure's order.", "The formation energy is relative to double hcp La, fcc Pt and grey Sn.", "r²SCAN puts grey tin, the reference for Sn, about 0.1 eV per atom too far below white tin, the metal (against the real difference in Mehl et al., arXiv:2010.07168). So a metal's formation energy can be about 0.1 eV too high for each Sn atom, as our fit to measured intermetallics also finds, with a wide scatter. That changes its energy above the hull only where elemental Sn is a competing phase."], "values": {"formation_energy_eV_per_atom": -0.839, "energy_above_hull_meV_per_atom": 18, "cohesive_energy_eV_per_atom": 4.64, "band_gap_eV": 0.0, "states_at_fermi_level_per_eV_per_atom": 0.39, "unenhanced_sommerfeld_coefficient_mJ_per_K2_per_mol_of_atoms": 0.92, "density_g_per_cm3": 8.19, "volume_Å3_per_atom": 27.44, "magnetic_order": "none", "formation_energy_with_spin_orbit_eV_per_atom": -0.833, "band_gap_with_spin_orbit_eV": 0.0, "states_at_fermi_level_with_spin_orbit_per_eV_per_atom": 0.39, "dimensions_of_bonding": 3, "is_polar": true, "nearest_neighbours_Å": {"Pt–Sn": 2.61, "Sn–Sn": 2.89, "La–Sn": 3.34}, "neighbours": {"La1": "10 Sn at 3.34 to 3.59 Å", "La2": "10 Sn at 3.44 to 3.77 Å and 4 Pt at 3.51 Å", "Pt": "5 Sn (1 at 2.61, 2 at 2.69 and 2 at 2.70 Å) and 4 La at 3.51 Å", "Sn1 and Sn4": "2 Pt at 2.69 to 2.70 Å (115 to 116° apart), 4 Sn at 3.22 Å and 4 La at 3.34 to 3.64 Å", "Sn2": "1 Pt at 2.61 Å, 2 Sn at 2.89 Å and 6 La (4 at 3.44 and 2 at 3.59 Å)", "Sn3": "2 Sn at 2.89 Å (104° apart) and 6 La (4 at 3.37 and 2 at 3.77 Å)"}, "lowest_mixture_of_other_formulas": [{"formula": "LaPtSn2", "space_group": "Immm", "share_of_atoms": 0.571, "formation_energy_eV_per_atom": -0.95, "structure_is_from": "Alexandria"}, {"formula": "La3Sn5", "space_group": "Fdd2", "share_of_atoms": 0.229, "formation_energy_eV_per_atom": -0.801, "structure_is_by_analogy": true}, {"formula": "La2Sn5", "space_group": "Cmmm", "share_of_atoms": 0.2, "formation_energy_eV_per_atom": -0.641, "structure_is_from": "the Materials Project"}], "energy_above_that_mixture_meV_per_atom": 15}, "structure": {"cell": {"a": 4.553, "b": 4.551, "c": 18.544}, "sites": [["La", "2a", 0, 0, 0], ["La", "2b", 0.5, 0, 0.2153], ["Pt", "2a", 0, 0, 0.7903], ["Sn", "2a", 0, 0, 0.3683], ["Sn", "2a", 0, 0, 0.6496], ["Sn", "2b", 0.5, 0, 0.5535], ["Sn", "2b", 0.5, 0, 0.8675]], "relaxed_in": "r²SCAN", "before_relaxation": {"source": "a guess, made by putting other elements into a structure that a learned potential had relaxed, and scaling its cell", "space_group": "Amm2", "cell": {"a": 4.535, "b": 4.565, "c": 18.443}, "sites": [["La", "2a", 0, 0, 0], ["La", "2b", 0.5, 0, 0.2098], ["Pt", "2a", 0, 0, 0.7874], ["Sn", "2a", 0, 0, 0.3663], ["Sn", "2a", 0, 0, 0.6457], ["Sn", "2b", 0.5, 0, 0.5457], ["Sn", "2b", 0.5, 0, 0.866]]}}, "notes_on_the_results": {"notes": ["The crystal lies 18 meV per atom above another structure of this formula, one built by analogy in space group Pnma. That structure has a formation energy of −0.857 eV per atom and 27.0 Å³ per atom, and is listed with 28 atoms in its primitive cell. On its own mesh of k-points, that structure's gap is zero in r²SCAN.", "No lower state came from starting with parallel spins."]}, "run_times": {"relaxation_and_ground_state": ["The learned potential PET-MAD, first guess at the structure, which DFT may not use (7 atoms): 20 s on 4 vCPUs (AMD EPYC).", "r²SCAN single point, 5 runs (7 atoms): from 15 s (160 k-points, light settings) to 39 s (540 k-points) on 4 vCPUs (AMD EPYC), summing to 2.1 min.", "r²SCAN relaxation, 2 runs (7 atoms, 5 steps): 12 s (196 k-points) and 21 s (540 k-points) on 16 vCPUs (AMD EPYC).", "r²SCAN single point with band energies (7 atoms, 280 k-points, bands at 220 k-points): 15 s on 16 vCPUs (AMD EPYC).", "r²SCAN single point with density of states (7 atoms, 100 k-points, 800-point k-mesh for the density of states): 36 s on 4 vCPUs (AMD EPYC).", "r²SCAN+SOC single point with density of states (7 atoms, 100 k-points, 800-point k-mesh for the density of states): 29 s on 16 vCPUs (AMD EPYC).", "Together these used 33 vCPU-minutes."]}}